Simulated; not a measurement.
{"formula": "CsRbMnBr4", "space_group": "P2_1/m", "property": "magnetic ordering temperature, exchange couplings and magnons", "method": {"name": "r²SCAN+U+rVV10 (U = 1.7 eV on Mn) fit to collinear orders' energies, with a classical Monte Carlo", "program": "The DFT code and UppASD 6.0.2", "known_error": "On oxides and fluorides with a U it was mostly too low, and came within a quarter of the measured ordering temperature for 7 of 9 in our first test but only 1 of 11 in a second, where it gave 0.1 to 2 times the measured one, and it was far too high for a ferromagnetic iodide."}, "notes": ["These values belong to the calculated collinear order, which may well not be the real one, and another order would have others.", "The couplings are from the energies of collinear orders, with the relaxed crystal held. 15 runs were made, in cells of up to 28 atoms. The k-meshes have 12 to 24 points.", "The model leaves out anisotropy, which can hold a collinear order against a small gain.", "The Curie–Weiss temperature is much rougher than an ordering temperature, and can have the wrong sign where couplings compete.", "A coupling's neighbours are the number of such pairs that an atom of its first site has, on average.", "With the same couplings, quantum spins S would have mean-field and Curie–Weiss temperatures (S + 1)/S times as large as these classical ones.", "With a U the couplings and magnons may still be too strong. Classical spins order too low, which can hide that in the temperature.", "The remaining notes are on the crystal's structure and ground state.", "In our tests on five chlorides and bromides, the gap in r²SCAN with a U was up to 1.5 eV too narrow.", "r²SCAN+U+rVV10 can choose the wrong magnetic order, or give one to a crystal that really has none."], "caution": "Some of these results are doubtful; see the notes after them.", "structure": {"cell": {"a": 6.977, "b": 7.578, "c": 10.365, "beta": 111.75}, "sites": [["Cs", "2e", 0.1733, 0.25, 0.4056], ["Rb", "2e", 0.3083, 0.25, 0.9701], ["Mn", "2e", 0.6815, 0.25, 0.7824], ["Br", "2e", 0.8621, 0.25, 0.0428], ["Br", "2e", 0.9137, 0.25, 0.6505], ["Br", "4f", 0.5509, 0.4883, 0.2757]], "relaxed_in": "r²SCAN+U+rVV10 (U = 1.7 eV on Mn)", "starting_structure": "a calculated one from the Alexandria database"}, "values": {"neel_temperature_K": null, "mean_field_temperature_K": null, "curie_weiss_temperature_K": -3.9, "model_keeps_the_order": false, "magnon_bandwidth_meV": null, "mean_spins_with_what_they_induce_μB": {"Mn": 5.0}, "chief_couplings": [{"pair": "Mn–Mn", "distance_Å": 6.29, "neighbours": 2, "spins": "opposed", "J_meV": -0.04}, {"pair": "Mn–Mn", "distance_Å": 6.64, "neighbours": 2, "spins": "opposed", "J_meV": -0.05}, {"pair": "Mn–Mn", "distance_Å": 6.98, "neighbours": 2, "spins": "parallel", "J_meV": -0.01}, {"pair": "Mn–Mn", "distance_Å": 7.04, "neighbours": 2, "spins": "opposed", "J_meV": -0.18}, {"pair": "Mn–Mn", "distance_Å": 7.58, "neighbours": 2, "spins": "parallel", "J_meV": -0.22}, {"pair": "Mn–Mn", "distance_Å": 9.36, "neighbours": 2, "spins": "opposed", "J_meV": -0.01}]}, "ground_state": {"method": "r²SCAN+U+rVV10", "program": "dft", "energy_above_hull_meV_per_atom": 28, "magnetic_order": "antiferromagnetic"}, "notes_on_the_results": {"notes": ["They are fitted to E = −Σ J e·e over pairs of unit vectors, so a positive J favours parallel spins. There are 6 couplings, out to 9.4 Å, which take in those of longer bonds. The fit misses the energies by 0.00 meV per spin, where those energies span 0.74 meV per spin. One of the orders lies 0.17 meV per spin below the calculated order.", "All of one atom's couplings add up to: Mn +0.11 meV. In such a sum each counts as positive where it favours this order. In the model, parallel spins lie 0.56 meV per spin above this order, with the structure held.", "Cooled in UppASD, the model ends in a spiral or canted state, 0.20 meV per spin below this order. That gain is 79.5% of the cooled state's energy. In that state the Mn–Mn pairs at 7.04 Å that are opposed in this order have a mean cosine of −0.31, and the Mn–Mn pairs at 7.58 Å that are parallel in this order have a mean cosine of −0.81.", "In a classical Monte Carlo (UppASD) the cooled state orders at 0.59 K, against 2.0 K in mean field. Since that state isn't the collinear order that was calculated, neither of its temperatures is given as a value. In one direction its order has next to no stiffness, since its layers or chains are hardly coupled or since couplings cancel, and a lone layer or chain of such spins never quite orders. So the Monte Carlo's figure is only an estimate: the temperature at which the order spreads across the finite sample that was simulated, or across one of its layers. Whether and where the real crystal orders would depend on its anisotropy and on quantum fluctuations, which are left out."]}, "run_times": {"this_property": ["r²SCAN+U+rVV10 single point, 15 runs (spin-polarised): from 8 s (14 atoms, 24 k-points) to 22 s (28 atoms, 12 k-points) on 16 vCPUs (Intel Xeon), summing to 3.5 min.", "UppASD, classical Heisenberg Monte Carlo temperature scan with the model's ground state (2 spins and 12 couplings per cell, supercells of some thousands of spins): 25 s on 16 vCPUs (Intel Xeon).", "Together these used 62 vCPU-minutes."]}}